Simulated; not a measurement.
{"subject": "Diffusion of one In adatom on Fe(100)", "series": ["Adatoms on Fe(100), in which the adatom changes", "In adatoms on metals' bcc (100) faces, in which the substrate's metal changes"], "method": {"RPBE": "Plane-wave PAW in the DFT code, with a cutoff of 420 eV (the middle of a smooth one), 3 × 3 k-points centred on Γ, Gaussian smearing of 0.15 eV extrapolated to zero, and a dipole correction. Spin is collinear, with a free moment. Each site and saddle is converged to 0.03 eV/Å on DFT's own forces, and each saddle's DFT curvature along its path is negative or nearly zero, unless a doubt says otherwise. Forces had an SCF tolerance of 1e-6 eV an atom, which is looser than the default. Each energy had the default, and the program's search for lower electronic states. In a magnetic slab that search keeps the order of the slab's moments.", "r²SCAN+rVV10": "Converged in the same way at its own lattice constant (-0.2%), with a cutoff of 510 eV. Its points began at RPBE's, and it had no search of its own for other sites or paths.", "search": "The learned potential PET-OMat-S v1.0.0, corrected to this case's 26 RPBE points, proposed the structures. From 5 unlike places it found 2 sites and traced 2 paths between sites, and 2 exchanges with one surface atom, of which DFT followed the lowest if it came within about 0.6 eV of the hops. Every energy here is DFT's, but which sites a saddle joins, and the stability of each point in other directions, rest on that corrected potential.", "left_out": "The energies have no zero-point or thermal part, and no spin–orbit coupling. The cell is neutral, and the surface has no defects but those named."}, "known_errors": ["Against 87 measured barriers on flat faces, mostly of metals, r²SCAN+rVV10's median error is 26% (0.08 eV), more often too high than too low, which misses our mark of 20%. Between cases that share an adatom or a substrate and differ by over 0.1 eV, it has the right order in 169 of 186 pairs, with a mean error of 47% of the mean difference. The measurements have errors too, and those of different laboratories sometimes differ severalfold. On the 67 that all three have, the median errors are 25% in r²SCAN+rVV10, 26% in PBEsol and 19% in RPBE.", "Against 26 measured adsorption energies of metal atoms, nearly all on metals, r²SCAN+rVV10's median error is 26% (0.53 eV; always guessing the measured median gives 15%), and it binds too strongly in 21. That misses our mark of 10%.", "A harder search from other starts, begun on another potential, was made for 24 random cases of this sort. It changed none of 31 barriers by over 0.03 eV, and 2 more had a value in only one of the searches. Rearranged structures are only met by chance, and it met one over 0.1 eV below the usual search's lowest in 1 of those cases. In one its lowest site was 1.6 eV (20%) higher.", "In 15 random cases on flat metals, two more layers with a finer k-mesh and more vacuum changed barriers by a mean of 0.01 eV (2% of their mean size) and at most 0.03 eV, and adsorption energies by a mean of 0.04 eV (1% or less of their mean size) and at most 0.14 eV. In 1 case the larger cell gave no barrier. In one more the two cells' lowest sites were unlike structures, 2.8 eV apart.", "In 11 random cases on flat metals, a wider cell changed barriers by a mean of 0.01 eV (3% of their mean size) and at most 0.07 eV, and adsorption energies by a mean of 0.04 eV (1% of their mean size) and at most 0.11 eV. In one more the two cells' lowest sites were unlike structures, 1.1 eV apart."], "meanings": "An adsorption energy is from the clean slab and the free atom, and is negative where the atom binds. A barrier for hopping is the highest saddle on the lowest route that was found from the adatom's lowest site to a copy of it, less that site's energy. A structure counts as rearranged, and not as a site, if an atom of the slab has left its place, or if the adatom lies over 2 Å below where it would touch the slab from above (by covalent radii). In an exchange the adatom takes a surface atom's place, and that atom becomes the adatom. Its barrier also counts from the lowest site.", "energies_eV": {"barrier for hopping, in the easiest direction": {"RPBE": 0.318, "r²SCAN+rVV10": 0.527}, "barrier for exchange with a surface atom": {"RPBE": 0.627, "r²SCAN+rVV10": 0.948}, "adsorption energy": {"RPBE": -2.323, "r²SCAN+rVV10": -3.052}}, "rates_per_second": {"about": "At 25, 100, 250 and 400 °C, for crossing one copy of that saddle from the site that its barrier counts from, by transition-state theory with no tunnelling or recrossing. Every method takes RPBE's prefactors, which treat the adatom alone, on a held slab, as a quantum harmonic oscillator. The prefactors haven't been checked against measurements, and an error of 0.1 eV in a barrier changes a rate 49-fold at 25 °C and 5.6-fold at 400 °C.", "hopping, in the easiest direction": {"prefactor": "2.8e12, 2.8e12, 2.8e12, 2.8e12 (from vibrations of 2.4, 2.4 and 2.8 THz at the site, and 2.1 and 2.7 THz across the saddle)", "RPBE": "1.2e7, 1.4e8, 2.4e9, 1.1e10", "r²SCAN+rVV10": "3.4e3, 2.1e5, 2.3e7, 3.1e8"}, "exchange with a surface atom": {"prefactor": "2.8e12, 2.8e12, 2.8e12, 2.8e12 (assumed to be that for hopping in the easiest direction, so these rates may be tenfold off or more)", "RPBE": "7.0e1, 9.4e3, 2.5e6, 5.6e7", "r²SCAN+rVV10": "2.6e-4, 4.3e-1, 2.0e3, 2.2e5"}}, "routes_in_RPBE": {"barrier for hopping, in the easiest direction": "Routes of this height span the whole plane. On the corrected potential one of them has 1 move, of 2.9 Å, and advances by (-2.9, 0.0) Å.", "barrier for exchange with a surface atom": "On the corrected potential the Fe atom that is pushed out ends 4.3 Å from where the adatom was."}, "sites_and_saddles_in_RPBE": {"lowest site": {"place": "a fourfold hollow", "nearest_neighbours_A": "4 Fe at 2.76, 1 Fe at 3.11", "height_over_the_clean_slab's_outermost_atom_A": 1.74, "most_displaced_atom_of_the_slab": "Fe, by 0.12 Å", "adatom's_Bader_charge_e": -0.03, "adatom's_Hirshfeld_moment_muB_along_the_top_layer's": -0.25, "change_in_the_work_function_eV": 0.17, "atoms_around_the_adatom_A": "In 0.00 0.00 0.00; Fe 1.51 1.51 -1.74; Fe 1.52 -1.51 -1.74; Fe -1.51 1.51 -1.74; Fe -1.51 -1.51 -1.74; Fe 0.00 0.00 -3.11"}, "saddle of the hop": {"energy_over_the_lowest_site_eV": 0.318, "place": "a bridge", "nearest_neighbours_A": "2 Fe at 2.69", "height_over_the_clean_slab's_outermost_atom_A": 2.04, "most_displaced_atom_of_the_slab": "Fe, by 0.27 Å", "adatom's_Bader_charge_e": 0.12, "adatom's_Hirshfeld_moment_muB_along_the_top_layer's": -0.04, "change_in_the_work_function_eV": 0.07, "adatom's_rough_share_of_the_motion_along_the_path": 0.98, "atoms_around_the_adatom_A": "In 0.00 0.00 0.00; Fe 0.00 -1.70 -2.09; Fe 0.00 1.70 -2.08; Fe -1.38 0.00 -3.43; Fe 1.38 0.00 -3.43; Fe -2.75 -1.45 -2.02; Fe -2.75 1.45 -2.02; Fe 2.76 -1.45 -2.02; Fe 2.76 1.46 -2.02"}, "saddle of the exchange": {"energy_over_the_lowest_site_eV": 0.627, "nearest_neighbours_A": "1 Fe at 2.67, 2 Fe at 2.72, 1 Fe at 2.85, 1 Fe at 2.96", "height_over_the_clean_slab's_outermost_atom_A": 1.35, "most_displaced_atom_of_the_slab": "Fe, by 1.53 Å, with its neighbours 1 Fe at 2.38, 2 Fe at 2.40, 1 Fe at 2.63, 1 In at 2.67 Å", "adatom's_Bader_charge_e": -0.01, "adatom's_Hirshfeld_moment_muB_along_the_top_layer's": -0.14, "change_in_the_work_function_eV": 0.19, "adatom's_rough_share_of_the_motion_along_the_path": 0.32, "atoms_around_the_adatom_A": "In 0.00 0.00 0.00; Fe -1.84 -1.84 -0.59; Fe 2.14 -0.97 -1.36; Fe -0.96 2.14 -1.36; Fe 0.49 0.49 -2.76; Fe 1.86 1.87 -1.34; Fe 0.47 -2.29 -2.69; Fe -2.29 0.47 -2.69"}, "end of the exchange": {"nearest_neighbours_A": "1 Fe at 2.63, 1 Fe at 2.73, 2 Fe at 2.85, 2 Fe at 2.88, 1 Fe at 2.94, 2 Fe at 3.05", "height_over_the_clean_slab's_outermost_atom_A": 0.58, "most_displaced_atom_of_the_slab": "Fe, by 2.73 Å, with its neighbours 1 Fe at 2.33, 2 Fe at 2.43, 1 In at 2.63 Å", "place": "in the place of the atom that it pushed out", "adatom's_Bader_charge_e": 0.08, "adatom's_Hirshfeld_moment_muB_along_the_top_layer's": -0.1, "change_in_the_work_function_eV": 0.01, "atoms_around_the_adatom_A": "In 0.00 0.00 0.00; Fe -1.75 -1.75 0.88; Fe 1.31 1.31 -2.00; Fe -1.55 1.31 -2.00; Fe 1.31 -1.55 -2.00; Fe -0.13 2.81 -0.61; Fe 2.81 -0.14 -0.61; Fe -1.54 -1.54 -1.97; Fe -0.19 -3.00 -0.51; Fe -3.00 -0.19 -0.51; Fe -0.12 -0.12 -3.48; Fe 2.74 2.74 -0.63; Fe -2.97 2.73 -0.61; Fe 2.73 -2.97 -0.61"}, "other site 1": {"energy_over_the_lowest_site_eV": 0.327, "place": "the site atop an atom", "nearest_neighbours_A": "1 Fe at 2.59", "height_over_the_clean_slab's_outermost_atom_A": 2.58, "most_displaced_atom_of_the_slab": "Fe, by 0.21 Å", "adatom's_Bader_charge_e": 0.16, "adatom's_Hirshfeld_moment_muB_along_the_top_layer's": -0.14, "change_in_the_work_function_eV": -0.01, "atoms_around_the_adatom_A": "In 0.00 0.00 0.00; Fe 0.01 0.00 -2.59; Fe -2.65 0.00 -2.52; Fe 0.01 2.65 -2.52; Fe 0.01 -2.66 -2.52; Fe 2.66 0.00 -2.52"}}, "clean_surface": {"work_function_eV": {"RPBE": 3.71, "r²SCAN+rVV10": 3.82}, "top_layer's_d_band_centre_from_the_Fermi_level_eV": {"RPBE": {"Fe": -1.15}}, "largest_Hirshfeld_moment_of_an_atom_muB": {"RPBE": 3.12, "r²SCAN+rVV10": 3.29}}, "free_atom": {"moment_muB": {"RPBE": 1.0, "r²SCAN+rVV10": 1.0}}, "run_times": ["r²SCAN+rVV10 relaxation of a bulk metal in the DFT code (1 atoms): 10 s on 8 vCPUs (AMD EPYC).", "r²SCAN+rVV10 relaxation of a clean slab (96 atoms): 678 s on 16 vCPUs (AMD EPYC).", "RPBE relaxation of a bulk metal in the DFT code (1 atoms): 7 s on 8 vCPUs (AMD EPYC).", "RPBE relaxation of a clean slab, 2 runs (96 atoms): 72 to 321 s each on 16 vCPUs (AMD EPYC).", "search for sites and paths on the learned potential PET-OMat-S v1.0.0 (97 atoms): 151 s on 8 vCPUs (AMD EPYC).", "RPBE single points that steer the search in the DFT code, 5 runs (97 atoms): 12 to 24 s each on one H100.", "search for sites and paths on the learned potential PET-OMat-S v1.0.0, corrected to the DFT points so far, 3 runs (97 atoms): 116 to 243 s each on 8 vCPUs (AMD EPYC, Intel Xeon).", "RPBE points that settle a minimum, and its search for lower states, in the DFT code, 3 runs (97 atoms): 32 to 54 s each on one H100.", "RPBE points that settle a saddle, and its search for lower states, in the DFT code, 3 runs (97 atoms): 45 to 56 s each on one H100.", "RPBE single point of a clean slab, with the search for lower states, in the DFT code (96 atoms): 370 s on 16 vCPUs (AMD EPYC).", "RPBE states of a free atom in the DFT code (1 atoms): 86 s on 8 vCPUs (AMD EPYC).", "RPBE single points for the adatom's vibrations in the DFT code, 2 runs (97 atoms): 37 to 39 s each on one H100.", "r²SCAN+rVV10 single point of a clean slab, with the search for lower states, in the DFT code (96 atoms): 722 s on 16 vCPUs (AMD EPYC).", "r²SCAN+rVV10 states of a free atom in the DFT code (1 atoms): 201 s on 8 vCPUs (AMD EPYC).", "r²SCAN+rVV10 points that settle a minimum, and its search for lower states, in the DFT code (97 atoms): 41 s on one H100.", "r²SCAN+rVV10 points that settle a saddle, and its search for lower states, in the DFT code, 2 runs (97 atoms): 75 to 86 s each on one H100."]}